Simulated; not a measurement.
{"formula": "LiZnNbO4", "space_group": "P4_322", "property": "formation and cohesive energy", "units": {"formation energy": "eV per atom", "cohesive energy": "eV per atom"}, "notes": ["The measured volume is a single paper's, mostly at room temperature, and other papers' can differ from it by 1 or 2%.", "These energies are for 0 K, without zero-point motion, and without spin–orbit coupling unless their method names it.", "The starting structure is a measured one from the Crystallography Open Database, with 28 atoms in the primitive cell.", "A method without structure_from relaxed the crystal itself. Its time sums all of its runs on this crystal, with any search of magnetic orders. A method with structure_from starts from that ground state, whose runs its time leaves out, and so does one with relaxed_again_from, which then relaxes the crystal by its own method. Runs on elements and free atoms, which many crystals share, are mostly left out too. Machines differ, so like runs' times can differ severalfold. K-points are counted before symmetry."], "calculated": {"the local density approximation": [{"method": "LDA", "program": "dft", "notes": ["Its PAW files were made for PBE, and in tests two programs' LDA formation energies typically differed by 0.01 eV per atom, and by 0.02 in oxides."], "values": {"formation energy": -2.534}, "volume_above_measured_percent": -4.9, "vCPU_hours": 0.18, "longest_run": "LDA single point with band energies (28 atoms, 36 k-points, bands at 22 k-points): 29 s on 4 vCPUs (AMD EPYC)"}], "GGAs": [{"method": "BLYP", "program": "dft", "values": {"formation energy": -2.388}, "volume_above_measured_percent": 5.8, "vCPU_hours": 0.16, "longest_run": "BLYP relaxation (28 atoms, 36 k-points, 9 steps): 20 s on 4 vCPUs (AMD EPYC)"}, {"method": "PBE", "program": "dft", "values": {"formation energy": -2.243}, "volume_above_measured_percent": 2.6, "vCPU_hours": 0.16, "longest_run": "PBE single point with band energies (28 atoms, 36 k-points, bands at 22 k-points): 28 s on 4 vCPUs (AMD EPYC)"}, {"method": "PBEsol", "program": "dft", "values": {"formation energy": -2.293}, "volume_above_measured_percent": -1.3, "vCPU_hours": 0.18, "longest_run": "PBEsol single point with band energies (28 atoms, 36 k-points, bands at 22 k-points): 30 s on 4 vCPUs (AMD EPYC)"}, {"method": "revPBE", "program": "dft", "values": {"formation energy": -2.114}, "volume_above_measured_percent": 5.3, "vCPU_hours": 0.15, "longest_run": "revPBE single point (28 atoms, 36 k-points, spin-polarised): 21 s on 4 vCPUs (Intel Xeon)"}, {"method": "RPBE", "program": "dft", "values": {"formation energy": -2.108}, "volume_above_measured_percent": 6.2, "vCPU_hours": 0.15, "longest_run": "RPBE single point with band energies (28 atoms, 36 k-points, bands at 13 k-points): 27 s on 4 vCPUs (AMD EPYC)"}], "GGAs with dispersion forces": [{"method": "PBE+D3", "program": "dft", "values": {"formation energy": -2.271}, "volume_above_measured_percent": -0.2, "vCPU_hours": 0.17, "longest_run": "PBE+D3 single point (28 atoms, 108 k-points): 23 s on 4 vCPUs (Intel Xeon)"}, {"method": "revPBE+D3", "program": "dft", "values": {"formation energy": -2.174}, "volume_above_measured_percent": -0.5, "vCPU_hours": 0.17, "longest_run": "revPBE+D3 single point with band energies (28 atoms, 36 k-points, bands at 22 k-points): 27 s on 4 vCPUs (AMD EPYC)"}], "meta-GGAs": [{"method": "r²SCAN", "program": "dft", "values": {"formation energy": -2.466, "cohesive energy": 5.44}, "volume_above_measured_percent": -0.7, "vCPU_hours": 0.25, "longest_run": "r²SCAN single point with band energies (28 atoms, 36 k-points, bands at 65 k-points): 25 s on 16 vCPUs (Intel Xeon)"}, {"method": "r²SCAN+D3", "program": "dft", "values": {"formation energy": -2.482}, "volume_above_measured_percent": -1.9, "vCPU_hours": 0.2, "longest_run": "r²SCAN+D3 single point with band energies (28 atoms, 36 k-points, bands at 12 k-points): 22 s on 4 vCPUs (AMD EPYC)"}, {"method": "r²SCAN+D4", "program": "dft", "values": {"formation energy": -2.503}, "volume_above_measured_percent": -1.5, "vCPU_hours": 0.25, "longest_run": "r²SCAN+D4 single point (28 atoms, 150 k-points): 29 s on 4 vCPUs (Intel Xeon)"}, {"method": "r²SCAN+rVV10", "program": "dft", "values": {"formation energy": -2.5, "cohesive energy": 5.57}, "volume_above_measured_percent": -1.7, "vCPU_hours": 0.25, "longest_run": "r²SCAN+rVV10 single point (28 atoms, 36 k-points, spin-polarised): 16 s on 4 vCPUs (AMD EPYC)"}], "hybrid functionals": [{"method": "B3LYP", "program": "dft", "values": {"formation energy": -2.516}, "volume_above_measured_percent": 2.4, "vCPU_hours": 0.6, "longest_run": "B3LYP relaxation (28 atoms, 18 k-points, 7 steps): 50 s on 16 vCPUs (AMD EPYC)"}, {"method": "HSE06", "program": "dft", "values": {"formation energy": -2.347}, "volume_above_measured_percent": -0.3, "vCPU_hours": 0.65, "longest_run": "HSE06 relaxation (28 atoms, 18 k-points, 6 steps): 42 s on 16 vCPUs (AMD EPYC)"}, {"method": "HSE06+D3", "program": "dft", "values": {"formation energy": -2.351}, "volume_above_measured_percent": -3.3, "vCPU_hours": 0.73, "longest_run": "HSE06+D3 relaxation (28 atoms, 18 k-points, 6 steps): 62 s on 16 vCPUs (Intel Xeon)"}, {"method": "HSEsol", "program": "dft", "values": {"formation energy": -2.403}, "volume_above_measured_percent": -2.9, "vCPU_hours": 1.0, "longest_run": "HSEsol relaxation (28 atoms, 18 k-points, 6 steps): 2.3 min on 16 vCPUs (AMD EPYC)"}, {"method": "PBE0", "program": "dft", "values": {"formation energy": -2.364}, "volume_above_measured_percent": -0.3, "vCPU_hours": 0.83, "longest_run": "PBE0 relaxation (28 atoms, 18 k-points, 6 steps): 1.8 min on 16 vCPUs (Intel Xeon)"}, {"method": "r²SCAN0", "program": "dft", "values": {"formation energy": -2.518}, "volume_above_measured_percent": -2.1, "vCPU_hours": 0.88, "longest_run": "r²SCAN0 relaxation (28 atoms, 18 k-points, 6 steps): 1.8 min on 16 vCPUs (Intel Xeon)"}, {"method": "r²SCANh", "program": "dft", "values": {"formation energy": -2.486}, "volume_above_measured_percent": -1.2, "vCPU_hours": 0.64, "longest_run": "r²SCANh single point with band energies (28 atoms, 3×3×3 k-mesh, bands at 2 k-points): 36 s on 16 vCPUs (Intel Xeon)"}]}}